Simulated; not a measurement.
{"formula": "Zr3Se4", "space_group": "Cmmm", "property": "Bader charges", "method": {"name": "r²SCAN, with Bader's analysis of the density", "program": "our DFT code", "known_error": "In our tests on over 100 crystals, our DFT code's and VASP's mean charges of an element differed by 0.01 e in the median, and by about 0.3 e at most, in perchlorates, where our DFT code's match a calculation with all the electrons."}, "notes": ["Sites are numbered by element in the order of the structure's list, and are given only where an element's atoms differ by 0.05 e or more.", "A Bader charge is not an oxidation state: in a salt it's usually smaller, and in an alloy it also counts how the atoms share the space.", "Our own script averages the atoms' charges, and gives any maximum of the density on a bond between two like atoms of a non-metal or metalloid to those atoms.", "Electrons between the atoms, as in an electride, count as an atom's unless the density has a maximum there."], "caution": "The crystal's structure or ground state is in some doubt; see the notes after the results.", "structure": {"cell": {"a": 7.76, "b": 10.651, "c": 3.798}, "sites": [["Zr", "2a", 0, 0, 0], ["Zr", "4f", 0.25, 0.25, 0.5], ["Se", "4h", 0.256, 0, 0.5], ["Se", "4i", 0, 0.2627, 0]], "relaxed_in": "r²SCAN", "starting_structure": "a calculated one from the Materials Project"}, "values": {"mean_charges_e": {"Zr": 1.73, "Se": -1.3}, "charges_of_unlike_sites_e": {"Se1": -1.24, "Se2": -1.36}, "mean_basin_volumes_Å3": {"Zr": 14.5, "Se": 28.3}}, "ground_state": {"method": "r²SCAN", "program": "our DFT code", "energy_above_hull_meV_per_atom": 89, "magnetic_order": "none"}, "notes_on_the_results": {"notes": ["The remaining notes are on the crystal's structure and ground state.", "Another structure of this formula, one built by analogy with a form of Ti₃Se₄, in space group P6_3/m, lies 70 meV per atom below the crystal."]}, "run_times": {"this_property": ["Our DFT code, r²SCAN single point with Bader charges (7 atoms, 600 k-points): 27 s on 4 vCPUs (AMD EPYC)."]}}